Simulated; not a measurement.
{"formula": "Zn4P6ON12", "space_group": "I-43m", "property": "point defect", "of": {"defect": "N on O's site"}, "method": {"name": "HSE06 supercell at one k-point, with the atoms held where r²SCAN left them after a search in PBEsol, and corrected for its size", "program": "VASP 6.6.1, with our DFT code for the band gap and the permittivities, and pydefect 0.10.1 for the correction", "known_error": "This sort of defect wasn't checked systematically, but donors' levels deeper than 0.1 eV were 0.3 eV from measured ones on average, and anion vacancies' 0.5 eV; it binds localised holes less deeply than our study in r²SCAN, by up to 2 eV in the widest gaps."}, "notes": ["Charges from +1 to −1 were calculated, in a supercell of 92 atoms whose images lie 11.3 Å apart. There, at one mean-value k-point, away from Γ, VASP relaxed eight defect structures with PBEsol, and then, with r²SCAN, the best at each charge that the defect held. A relaxation stops, often at its first step in the second functional, once it is predicted to gain under 4 meV more in the first or 8 meV in the second, and that gain is counted. One that runs out of steps may have up to 50 meV left. The size correction (after Kumagai and Oba) uses a static permittivity of 8.6.", "Only the nearest neighbours are listed, so longer bonds may be left out.", "The remaining notes are on the crystal's structure and ground state.", "The gap in r²SCAN is typically 20 to 30% too narrow, by our tests."], "caution": "Some of these results are doubtful; see the notes after them.", "values": {"host_band_gap_eV": 4.64, "stable_charges": [0, -1], "further_charges_may_be_stable": true, "transition_levels": [{"charges": "0/-1", "above_valence_band_eV": 0.75, "below_conduction_band_eV": 3.88}]}, "structure": {"cell": {"a": 8.023}, "sites": [["Zn", "8c", 0.1483, 0.1483, 0.1483], ["P", "12d", 0.25, 0.5, 0], ["O", "2a", 0, 0, 0], ["N", "24g", 0.1374, 0.1374, 0.4015]], "relaxed_in": "r²SCAN", "starting_structure": "a calculated one from the Materials Project"}, "ground_state": {"method": "r²SCAN", "program": "our DFT code", "energy_above_hull_meV_per_atom": 0, "magnetic_order": "none"}, "notes_on_the_results": {"notes": ["VASP then ran HSE06 on three of the defect's structures and on the perfect cell, with the atoms held. Those are the states that were stable in r²SCAN or might become so, and the hybrid hasn't tested any other charge. The valence-band top is the perfect cell's highest level, moved by r²SCAN's step from its k-point to the true top, and the gap of 4.6 eV is HSE06's by our DFT code.", "As the Fermi level rises through the gap, the defect's charge goes from 0 to −1. (0/−1) lies 0.75 eV above the valence-band top and 3.88 eV below the conduction-band bottom. No positive state was found to be stable in the gap (but no starting structure put a second hole into the first one's distortion).", "Counting from the valence-band top, the study from r²SCAN's energies, in the same gap, has (0/−1) at 0.99 eV. That study's energy at a charge of 0 isn't plain r²SCAN's, whose self-interaction tends to spread a carrier. The trapped hole's energy is taken from its orbital, as calculated in the same structure without that carrier.", "At a charge of −1, it has 4 Zn at 1.95 Å, where O had 4 Zn at 2.06 Å. At a charge of 0, with one unpaired electron and 69% of the atoms' spin on one N, it has 4 Zn at 2.00 to 2.25 Å, where O had 4 Zn at 2.06 Å.", "With self-interaction taken out, the study in r²SCAN traps a hole 0.99 eV from the valence-band top, at a charge of 0. Methods can differ by half an eV or more on such a carrier, even on one structure.", "At a charge of +1 at least one starting structure didn't settle, or rearranged the whole cell, and is left out.", "HSE06 often makes so wide a gap too narrow, by a few tenths of an eV or, in the widest, by over 2 eV, so levels may lie further from one edge or both than is given, and one just inside the true gap may be missed."]}, "run_times": {"this_property": ["Our DFT code, r²SCAN single point (23 atoms, 32 k-points): 6 s on 4 vCPUs (Intel Xeon 6975P-C).", "Our DFT code, HSE06 single point with band energies (23 atoms, 3×3×3 k-mesh, bands at 4 k-points): 37 s on 16 vCPUs (AMD EPYC).", "Our DFT code, r²SCAN single point with band energies (23 atoms, 5×5×5 k-mesh, bands at 4 k-points): 12 s on 4 vCPUs (Intel Xeon 6975P-C).", "Our DFT code, r²SCAN DFPT Γ-point phonons, permittivity and Born charges with their ground state (23 atoms, 32 k-points, further k-points of its own for the field's response): 49 s on 16 vCPUs (AMD EPYC).", "pydefect, finite-size charge corrections, 17 runs: 2 to 4 s each on 4 vCPUs, summing to 44 s.", "Its runs, timed or not, include those on the perfect crystal, and the semilocal search for the defect's structures."]}}